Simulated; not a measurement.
{"material": "amorphous SiO₂/largely crystalline HfO₂ with an oxide layer of 75% Ba and 25% Eu", "family": "dipole layers between amorphous silica and largely crystalline hafnia", "design": {"dopant": "Eu", "codopant": "Ba", "share": 75}, "added_cations_1e14_per_cm2": {"Ba": 5.44, "Eu": 1.81}, "method": "Learned potentials made this structure. NEP89 quenched the two films, and PET-MAD relaxed them, and then, with every mass set to 25 u, melted the middle of the stack at 5000 K, held it at 3200 K for 4.5 ps, cooled it to 1400 K in 9 ps and then to 100 K, and relaxed it. r²SCAN in VASP at 420 eV (PAW, Γ point, dipole correction) then relaxed it for up to 12 steps, towards 0.12 eV/Å. Atoms tagged 0 stayed where the potentials put them, and those tagged 2 moved as one body. A threshold shift is the vacuum step of a blank, which is the same stack with a layer of HfO₂, less this stack's. The learned potential is poor for open 4f shells, so it melted Y in place of Eu, and only the DFT relaxation tells the two apart. There Eu is trivalent, with its 4f electrons held in the core, so their levels are left out of the gap. Our DFT code has no PAW file of Eu, Gd or Yb with 4f in the core, so VASP calculated these cells. The undoped ones are our DFT code's.", "check_against_measurements": "This method missed its check: for six elements, differences between mean shifts were 0.32 V off, where 0.25 was allowed and predicting no change gives 0.44. That supports a large change's direction, and not its size. The other quantities are unchecked. No measured shift was compared for Ba. No measured shift was compared for Eu.", "limits": "There is no silicon channel, gate metal or fixed charge, and the layer was put at the interface by hand. The potentials have no explicit long-range electrostatics. PET-MAD's energies favour large dipoles more than r²SCAN's do, so it probably exaggerates differences between layers. The slab's free faces can set its gap. The melt's height is fixed by an assumed volume for each oxide, which the added thickness mostly repeats.", "note": "This is one small glass. Its step scatters from glass to glass by 0.6 to 1.2 V, depending on the layer, so only the mean of many is a prediction. A state's shares are of its weight inside VASP's PAW spheres, and another division would give other shares.", "zero_of_the_shifts": "The blank only adds HfO₂ to HfO₂, which should shift nothing, yet its vacuum step lies 0.26 ± 0.05 V from that of the stack with no layer, for an unknown cause. So the zero of these shifts is unsure by about that much, and those from the blank were mostly more negative than the measured ones.", "threshold_shift_of_all_cells_V": {"mean": -1.198, "standard_error": 0.086, "cells": 127, "mean_from_the_stack_with_no_layer": -0.934}, "r2SCAN": {"vacuum_step_hafnia_less_silica_eV": -0.618, "slab_gap_eV": 4.45, "highest_filled_state_shares": {"O": 0.94, "Si": 0.01, "Hf": 0.01, "Eu": 0.02, "Ba": 0.01}, "lowest_empty_state_shares": {"O": 0.26, "Si": 0.12, "Hf": 0.58, "Eu": 0.03, "Ba": 0.01}, "threshold_shift_V": -0.38, "largest_force_left_eV_per_angstrom": 0.107, "dopants": {"Ba": {"effective_coordination_number": 5.92, "oxygen_bond_angstrom": 2.718, "share_of_its_oxygens_on_Si": 0.24, "share_of_its_oxygens_on_Hf": 0.8}, "Eu": {"effective_coordination_number": 5.47, "oxygen_bond_angstrom": 2.296, "share_of_its_oxygens_on_Si": 0.75, "share_of_its_oxygens_on_Hf": 0.58}}, "Si_O_Si_bridges": 43, "oxygens_on_one_Si": 10, "O_O_bonds": 0}, "structure_from_the_learned_potentials": {"cell_angstrom": [10.5, 10.5, 30.0], "elements": "O O Si Si Si Si O Si O O O Si O O O O O O O O Si Si Si Si O O O O O O O Si O O O O O O Si O Si O O O Si Si Si Si O O Si Si Si O O O Si O O O O O O Si Si Si O O O O O O Hf O O O Hf O Hf O O Hf Hf O Hf O O O O Hf O Hf Hf O O O O O O O O O O O O O O O O Hf O O Hf Hf O Hf O O O O Hf Hf Hf O Hf Hf Hf Hf O O O O O O Hf O O O O Hf Hf O O Hf Eu O O O Ba O Ba O Ba O Ba O Ba O O Eu Ba", "tags": "01000011111001110101001001000010001001101101101111101111101100010011000011211122222122212221112211222121211111121222211212121221121122211211212111111111111111111", "positions_angstrom": [[1.488, 1.186, 7.188], [3.76, 1.393, 10.34], [5.208, 3.607, 6.532], [2.001, 6.512, 8.753], [0.108, 1.765, 7.882], [2.524, 10.424, 6.962], [0.067, 2.239, 11.673], [7.633, 9.104, 12.826], [5.54, 2.6, 11.962], [3.995, 0.949, 13.076], [7.498, 1.684, 15.317], [10.142, 4.735, 8.182], [2.964, 9.984, 8.48], [9.142, 0.343, 10.474], [4.745, 9.572, 10.451], [8.465, 0.004, 13.353], [0.076, 7.246, 5.388], [9.571, 10.315, 15.689], [6.92, 10.474, 6.4], [4.034, 9.762, 15.202], [5.449, 0.636, 6.734], [6.545, 5.991, 6.673], [4.975, 5.759, 11.869], [3.738, 6.014, 6.397], [5.057, 3.62, 8.148], [6.786, 3.761, 9.89], [7.717, 6.801, 5.917], [5.443, 2.107, 6.055], [2.614, 6.814, 5.564], [1.752, 9.341, 6.03], [1.996, 7.409, 10.139], [5.653, 4.68, 9.211], [9.348, 0.839, 7.373], [1.266, 7.563, 7.756], [10.022, 8.39, 9.899], [9.539, 5.99, 7.361], [3.376, 6.123, 7.982], [3.453, 8.981, 12.754], [9.648, 3.646, 11.287], [9.103, 8.836, 6.503], [3.308, 10.228, 13.89], [0.584, 1.589, 9.386], [10.342, 3.314, 7.402], [0.994, 10.042, 11.229], [6.735, 3.564, 11.468], [9.23, 7.217, 6.317], [3.978, 2.035, 11.847], [8.762, 0.947, 14.74], [4.618, 5.162, 10.358], [9.535, 4.179, 9.722], [0.135, 0.885, 10.743], [4.172, 0.146, 9.359], [4.855, 8.848, 11.893], [8.21, 3.09, 11.869], [1.074, 5.094, 14.703], [10.225, 4.665, 12.394], [0.834, 8.323, 10.876], [7.96, 9.428, 8.597], [2.833, 3.051, 12.225], [7.782, 8.845, 11.221], [6.523, 4.466, 6.106], [3.907, 4.44, 5.969], [3.986, 0.092, 6.214], [8.7, 9.346, 10.017], [1.427, 7.761, 6.14], [8.323, 10.082, 7.171], [6.474, 5.04, 12.147], [4.106, 5.484, 13.146], [5.176, 6.732, 6.206], [1.083, 5.178, 8.793], [6.45, 5.825, 8.324], [5.37, 0.556, 8.354], [7.479, 1.749, 20.502], [4.277, 5.447, 18.773], [7.496, 4.214, 22.79], [1.996, 2.485, 15.793], [6.467, 9.434, 19.382], [1.807, 10.15, 17.356], [7.497, 7.995, 24.168], [0.501, 6.749, 22.587], [3.996, 4.22, 22.799], [5.747, 5.331, 23.073], [3.994, 7.998, 24.174], [6.968, 5.859, 18.518], [5.747, 0.087, 23.081], [0.496, 4.219, 22.799], [9.246, 1.45, 24.561], [5.76, 5.42, 20.974], [2.245, 1.454, 24.569], [3.996, 2.75, 24.192], [5.746, 1.452, 24.559], [0.651, 6.843, 20.325], [7.512, 6.45, 20.393], [0.112, 1.574, 18.099], [2.246, 9.147, 24.605], [2.246, 3.899, 24.612], [2.145, 5.471, 20.887], [4.367, 10.303, 18.948], [9.243, 3.895, 24.61], [0.499, 9.473, 22.789], [3.989, 1.501, 22.606], [5.646, 2.636, 20.695], [2.245, 6.704, 24.552], [3.852, 2.691, 18.976], [7.495, 1.497, 22.604], [0.426, 6.153, 18.558], [0.432, 8.954, 19.384], [7.256, 0.71, 18.808], [9.23, 0.572, 20.873], [5.379, 6.97, 17.623], [8.659, 5.351, 15.24], [3.984, 6.749, 22.588], [2.767, 9.096, 18.703], [0.498, 7.997, 24.174], [5.748, 9.142, 24.6], [2.246, 0.092, 23.086], [7.496, 9.469, 22.782], [0.244, 7.623, 15.102], [6.433, 8.707, 17.49], [3.995, 9.474, 22.789], [0.889, 0.955, 16.23], [0.496, 2.75, 24.193], [4.116, 1.318, 20.356], [9.248, 6.7, 24.541], [0.333, 0.388, 19.742], [9.246, 5.33, 23.073], [2.246, 5.337, 23.078], [3.94, 6.459, 20.52], [5.854, 0.157, 20.994], [5.749, 3.896, 24.611], [5.15, 6.204, 15.911], [2.182, 0.478, 20.588], [5.744, 6.702, 24.539], [0.498, 1.502, 22.606], [7.496, 2.748, 24.189], [2.524, 7.91, 20.335], [8.024, 8.269, 19.852], [9.245, 9.14, 24.599], [9.33, 5.84, 20.889], [5.7, 3.943, 19.087], [9.248, 0.086, 23.082], [7.764, 3.471, 19.617], [7.495, 6.743, 22.585], [9.972, 6.058, 14.044], [10.475, 9.226, 13.779], [6.036, 9.367, 12.929], [5.323, 7.784, 19.85], [3.466, 7.719, 17.56], [2.16, 4.294, 17.735], [5.208, 7.324, 11.582], [9.258, 7.901, 17.218], [1.715, 0.013, 14.264], [3.004, 7.102, 14.836], [8.46, 7.968, 13.597], [8.668, 3.5, 17.222], [0.558, 7.699, 12.324], [6.174, 4.344, 14.746], [6.068, 3.37, 17.276], [10.058, 1.953, 14.622], [1.28, 3.214, 13.698], [5.396, 0.829, 16.613]]}, "structure_after_r2SCAN": {"cell_angstrom": [10.5, 10.5, 30.0], "elements": "O O Si Si Si Si O Si O O O Si O O O O O O O O Si Si Si Si O O O O O O O Si O O O O O O Si O Si O O O Si Si Si Si O O Si Si Si O O O Si O O O O O O Si Si Si O O O O O O Hf O O O Hf O Hf O O Hf Hf O Hf O O O O Hf O Hf Hf O O O O O O O O O O O O O O O O Hf O O Hf Hf O Hf O O O O Hf Hf Hf O Hf Hf Hf Hf O O O O O O Hf O O O O Hf Hf O O Hf Eu O O O Ba O Ba O Ba O Ba O Ba O O Eu Ba", "tags": "01000011111001110101001001000010001001101101101111101111101100010011000011211122222122212221112211222121211111121222211212121221121122211211212111111111111111111", "positions_angstrom": [[1.488, 1.186, 7.188], [3.777, 1.377, 10.331], [5.208, 3.607, 6.532], [2.001, 6.512, 8.753], [0.108, 1.765, 7.882], [2.524, 10.424, 6.962], [0.032, 2.236, 11.66], [7.563, 9.159, 12.818], [5.535, 2.62, 11.927], [3.949, 1.077, 13.101], [7.422, 1.799, 15.213], [10.142, 4.735, 8.182], [2.964, 9.984, 8.48], [9.126, 0.34, 10.458], [4.735, 9.53, 10.412], [8.366, 0.084, 13.294], [0.076, 7.246, 5.388], [9.475, 10.392, 15.629], [6.92, 10.474, 6.4], [3.902, 9.808, 15.179], [5.449, 0.636, 6.734], [6.545, 5.991, 6.673], [4.917, 5.72, 11.87], [3.738, 6.014, 6.397], [5.057, 3.62, 8.148], [6.796, 3.762, 9.871], [7.717, 6.801, 5.917], [5.443, 2.107, 6.055], [2.614, 6.814, 5.564], [1.752, 9.341, 6.03], [1.987, 7.412, 10.135], [5.653, 4.68, 9.211], [9.348, 0.839, 7.373], [1.266, 7.563, 7.756], [9.995, 8.381, 9.88], [9.539, 5.99, 7.361], [3.376, 6.123, 7.982], [3.359, 9.116, 12.694], [9.637, 3.655, 11.271], [9.103, 8.836, 6.503], [3.23, 10.334, 13.861], [0.581, 1.582, 9.384], [10.342, 3.314, 7.402], [0.954, 10.023, 11.222], [6.735, 3.582, 11.452], [9.23, 7.217, 6.317], [3.969, 2.087, 11.803], [8.684, 1.032, 14.676], [4.603, 5.175, 10.331], [9.52, 4.184, 9.704], [0.113, 0.886, 10.736], [4.172, 0.146, 9.359], [4.777, 8.869, 11.884], [8.203, 3.117, 11.873], [1.105, 5.163, 14.626], [10.213, 4.702, 12.344], [0.804, 8.304, 10.856], [7.96, 9.428, 8.597], [2.797, 3.11, 12.022], [7.746, 8.851, 11.217], [6.523, 4.466, 6.106], [3.907, 4.44, 5.969], [3.986, 0.092, 6.214], [8.676, 9.34, 10.021], [1.427, 7.761, 6.14], [8.323, 10.082, 7.171], [6.455, 5.072, 12.091], [4.06, 5.329, 13.123], [5.176, 6.732, 6.206], [1.083, 5.178, 8.793], [6.45, 5.825, 8.324], [5.37, 0.556, 8.354], [7.402, 1.701, 20.273], [4.191, 5.426, 18.553], [7.394, 4.154, 22.535], [1.953, 2.516, 15.765], [6.366, 9.395, 19.168], [1.513, 10.234, 17.436], [7.395, 7.935, 23.914], [0.399, 6.689, 22.332], [3.894, 4.16, 22.544], [5.645, 5.271, 22.818], [3.892, 7.938, 23.92], [6.894, 5.856, 18.306], [5.645, 0.027, 22.826], [0.394, 4.159, 22.544], [9.144, 1.39, 24.306], [5.653, 5.363, 20.732], [2.143, 1.394, 24.314], [3.894, 2.69, 23.938], [5.644, 1.392, 24.304], [0.521, 6.842, 20.116], [7.402, 6.444, 20.178], [-0.001, 1.741, 17.973], [2.144, 9.087, 24.351], [2.144, 3.839, 24.357], [2.047, 5.437, 20.635], [4.265, 10.26, 18.75], [9.141, 3.835, 24.356], [0.397, 9.413, 22.534], [3.887, 1.441, 22.351], [5.566, 2.562, 20.492], [2.143, 6.644, 24.297], [3.781, 2.657, 18.796], [7.393, 1.437, 22.349], [0.246, 6.102, 18.378], [0.313, 8.86, 19.279], [7.133, 0.678, 18.591], [9.156, 0.532, 20.602], [5.284, 6.956, 17.447], [8.712, 5.489, 15.183], [3.882, 6.689, 22.334], [2.66, 9.078, 18.55], [0.396, 7.937, 23.919], [5.646, 9.082, 24.346], [2.144, 0.032, 22.832], [7.394, 9.409, 22.528], [0.258, 7.696, 15.003], [6.319, 8.685, 17.298], [3.893, 9.414, 22.534], [0.758, 1.058, 16.187], [0.394, 2.69, 23.938], [4.032, 1.265, 20.152], [9.146, 6.64, 24.286], [0.265, 0.334, 19.475], [9.144, 5.27, 22.818], [2.144, 5.277, 22.823], [3.835, 6.422, 20.295], [5.756, 0.102, 20.766], [5.647, 3.836, 24.357], [5.165, 6.27, 15.703], [2.094, 0.398, 20.358], [5.642, 6.642, 24.284], [0.396, 1.442, 22.351], [7.394, 2.688, 23.934], [2.444, 7.863, 20.119], [7.926, 8.248, 19.632], [9.143, 9.08, 24.344], [9.214, 5.822, 20.668], [5.594, 3.912, 18.937], [9.146, 0.026, 22.827], [7.656, 3.459, 19.465], [7.393, 6.683, 22.33], [10.035, 6.124, 13.957], [10.438, 9.332, 13.687], [5.962, 9.401, 12.897], [5.252, 7.738, 19.665], [3.37, 7.728, 17.38], [2.003, 4.276, 17.713], [5.049, 7.312, 11.679], [9.063, 7.831, 16.997], [1.653, 0.186, 14.194], [2.993, 7.117, 14.707], [8.388, 8.041, 13.612], [8.656, 3.69, 17.18], [0.49, 7.652, 12.283], [6.239, 4.36, 14.686], [6.01, 3.406, 17.13], [9.996, 2.024, 14.58], [1.326, 3.23, 13.643], [5.33, 0.922, 16.498]]}, "run_times": ["melt and quench of 2 cells with the learned potential PET-MAD, 64 runs (161 atoms): 1,944 to 5,264 s each on 4 vCPUs (AMD EPYC, Intel Xeon).", "r²SCAN relaxation in VASP, 128 runs (161 atoms): 1,142 to 6,429 s each on 16 vCPUs (AMD EPYC, Intel Xeon).", "HSE06 single point in VASP, 4 runs (161 atoms): 1,401 to 2,580 s each on 16 vCPUs (AMD EPYC)."]}